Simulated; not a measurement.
{"formula": "Ag2TiTe3O12", "space_group": "C2/m", "property": "refractive index and optical absorption", "method": {"name": "r²SCAN by independent particles, moved to HSE06's gap, without excitons, local fields, phonons or spin–orbit coupling", "program": "dft", "known_error": "In our tests on 54 crystals with direct gaps over 1.2 eV, it missed the refractive index measured below the gap by 3% on average, while Abbe numbers were about a quarter too high, and absorption near the edge was often only half the measured."}, "notes": ["If p, d or f levels of Te form a band edge, spin–orbit coupling mixes them, which can brighten a weak or forbidden transition, though not one that parity forbids, and can shrink the spread between polarisations.", "The onsets share the error of HSE06's gap. In our tests on 25 oxides of early transition metals to which it gave 2 to 4 eV, HSE06 missed the measured gap, mostly an edge of absorption, by 0.4 eV on average, and was usually too wide.", "The remaining notes are on the crystal's structure and ground state.", "r²SCAN puts Cu's and Ag's filled d levels too high, so such a compound's gap is typically 0.8 to 1.5 eV too narrow, and can close."], "caution": "Some of these results are doubtful; see the notes after them.", "structure": {"cell": {"a": 12.376, "b": 7.145, "c": 7.17, "beta": 124.85}, "sites": [["Ag", "4e", 0.25, 0.25, 0], ["Ti", "2c", 0, 0, 0.5], ["Te", "2a", 0, 0, 0], ["Te", "4f", 0.25, 0.25, 0.5], ["O", "4i", 0.0679, 0, 0.8225], ["O", "4i", 0.3215, 0, 0.5659], ["O", "8j", 0.1283, 0.1909, 0.5677], ["O", "8j", 0.1268, 0.1968, 0.1752]], "relaxed_in": "r²SCAN", "starting_structure": "a guess, made by putting other elements into another crystal's structure, and relaxing or resizing it with learned potentials"}, "values": {"refractive_index_at_long_wavelengths": 1.96, "electronic_permittivity": 3.83, "refractive_index_at_589_nm": 2.02, "refractive_index_at_589_nm_by_polarisation": {"along b": 1.98, "at 50° from c": 1.98, "at 15° from a": 2.09}, "birefringence_at_long_wavelengths": 0.087, "birefringence_at_589_nm": 0.11, "abbe_number": null, "onset_of_direct_absorption_at_1_per_μm_eV": 3.19, "onset_above_band_gap_eV": 0.69, "onset_of_direct_absorption_at_10_per_μm_eV": 4.12, "direct_absorption_at_589_nm_per_μm": 0, "efficiency_of_an_ideal_solar_cell_0.5_μm_thick_by_direct_absorption_percent": 3.0}, "ground_state": {"method": "r²SCAN", "program": "dft", "energy_above_hull_meV_per_atom": 0, "magnetic_order": "none"}, "notes_on_the_results": {"notes": ["Every transition is moved up by 1.15 eV, which makes the least direct gap 2.67 eV, as in HSE06. The band gap in HSE06 is 2.50 eV, and without phonons nothing is absorbed between the two.", "The transition across r²SCAN's least direct gap, at Γ, is forbidden or nearly so: its Kane energy 2|p|²/m is under 0.01 eV. The first transition at that point whose mean Kane energy is 1 eV or more lies 2.22 eV higher.", "Direct absorption that is under 1 per μm, but can still matter in a thick piece, begins at the least direct gap of 2.67 eV.", "Some polarisation reaches 1 per μm at 3.02 eV, and at 3.32 eV all of them do, a spread of 0.30 eV. The first polarisation lies at 27° from c and the last at 57° from c, 84° apart.", "Up to 10 eV, the mean ε₂, smoothed, has 5 peaks, of which the lowest in energy and the most prominent are 0.71 at 3.6 eV, 1.8 at 4.4 eV, 3.7 at 6.2 eV and 2.9 at 7.5 eV.", "The mean index rises by 0.0562 from 656 to 486 nm, for an Abbe number of 18.2, which doesn't count, since the crystal absorbs at or near those wavelengths.", "Sunlight (AM1.5G) offers 6.2 mA/cm² above the band gap of 2.50 eV, of which a film 500 nm thick on a mirror, with no reflection at its front, absorbs 1.5 by direct transitions. With only the radiative loss of a perfect absorber with that gap, a film's efficiency would be 3.0%.", "Spin–orbit coupling, which is left out, narrows the least direct gap by 0.10 eV, and may move the onsets by as much."]}, "run_times": {"this_property": ["HSE06 single point with band energies (18 atoms, 4×4×4 k-mesh, bands at 1 k-point): 47 s on 16 vCPUs (AMD EPYC).", "r²SCAN single point with independent-particle optics, 2 runs (18 atoms, 72 k-points): 19 s (1 k-point for the optics, 32 empty bands) and 8.2 min (61 empty bands) on 4 vCPUs (AMD EPYC).", "Together these used 47 vCPU-minutes."]}}